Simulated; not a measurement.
{"formula": "V2SiO4", "space_group": "Pnma", "property": "a calculation that gave no result", "of": {"calculation": "magnetocrystalline anisotropy", "settings": {"functional": "r2SCAN", "self-consistent": false}}, "method": {"name": "magnetocrystalline anisotropy, for the crystal as relaxed in r²SCAN+U (U = 1 eV on V)", "program": "dft"}, "notes": ["The remaining notes are on the crystal's structure and ground state.", "A non-collinear magnetic order, of which none was calculated, may be lower.", "In our tests on oxides, the gap in r²SCAN with a U missed measured ones by 0.5 eV on average, and was about as often too wide as too narrow.", "r²SCAN+U can choose the wrong magnetic order, or give one to a crystal that really has none."], "caution": "The crystal's structure or ground state is in some doubt; see the notes after the results.", "structure": {"cell": {"a": 10.484, "b": 6.076, "c": 4.862}, "sites": [["V", "4a", 0, 0, 0], ["V", "4c", 0.2274, 0.25, 0.494], ["Si", "4c", 0.4053, 0.25, 0.9281], ["O", "4c", 0.05, 0.25, 0.7066], ["O", "4c", 0.405, 0.25, 0.2605], ["O", "8d", 0.1614, 0.5362, 0.2786]], "relaxed_in": "r²SCAN+U (U = 1 eV on V)", "starting_structure": "a calculated one from the Alexandria database"}, "ground_state": {"method": "r²SCAN+U", "program": "dft", "energy_above_hull_meV_per_atom": 27, "magnetic_order": "antiferromagnetic", "kind_of_order_is_decided_in_this_method": false}, "notes_on_the_results": {"notes": ["The anisotropy is not settled, since spin–orbit coupling cants the spins or mixes the levels too strongly for second variation to hold. Second variation gives K = 0.254 MJ/m³, which isn't given as a value. Spin–orbit coupling is added to the collinear state by second variation. In r²SCAN the spin moments within atomic spheres are V1 ±2.20, V2 ±2.25 μB. This calculation leaves out the U, so its moments and gap differ from the ground state's. Without spin–orbit coupling, and on a rough k-mesh, the gap is about 1.7 eV. The finest k-mesh has 256 points, with 171 empty bands and a smearing of 0.05 eV.", "The remaining notes are on the crystal's structure and ground state.", "The crystal lies 27 meV per atom above another structure of this formula, one from the Materials Project in space group Fd-3m.", "The magnetic order is undecided, since the lowest states are too close to rank with confidence.", "In its magnetic order, a distortion shifts atoms by up to 0.04 Å, which is averaged out in the structure that is given."]}, "run_times": {"this_calculation": ["r²SCAN single point with force-theorem magnetic anisotropy, 2 runs (28 atoms, 32 k-points, spin-polarised): 65 s and 3.3 min (256-point k-mesh for the non-self-consistent bands) on 16 vCPUs (AMD EPYC).", "pymatgen, Ewald sums of magnetic dipoles: 1 s on 4 vCPUs (AMD EPYC).", "Together these used 70 vCPU-minutes."]}}